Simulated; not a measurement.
{"fragment": "TiF4", "formula": "TiF4", "covered_by": "C2H5*, 8 in the cell, or 5.7 a nm²", "face": "Al₃Ti(110)", "about": "Part of a network of reactions for the thermal atomic layer deposition of Al3Ti on itself. The slab was cut from the crystal at rev-vdW-DF2's lattice (a = 3.833, c = 8.610 Å), and is 8.1 Å thick, with its lowest 57% of atoms held and Al outermost. In rev-vdW-DF2 it had the lowest surface energy of 23 endings of 9 low-index faces that aren't polar, each in its smallest cell, at chemical potentials midway between those of the film's equilibria with its two neighbouring solids. In rev-vdW-DF2's tests of this slab with Cl, CO and an adatom, a finer k-mesh than the energies' moved an energy of adsorption by up to 0.03 eV (1.9%), a wider cell (where the site was the same) by 0.007 eV (0.5%), and more held layers by 0.07 eV (4.5%), where the percentages are of those energies' mean size.", "method": "Plane-wave PAW DFT in our DFT code. rev-vdW-DF2 made the structures and vibrations, from starts that learned potentials proposed, and r²SCAN+rVV10, optB88-vdW and RPBE are single points on those structures. optB88-vdW is close kin to rev-vdW-DF2, so their agreement shows little. RPBE has no dispersion, so it binds large fragments too weakly, to the slab and to each other. A star marks what is adsorbed. Energies are electronic, with no zero-point energy unless they say so. PET-MAD ran with D3 dispersion. The slab is Al66Ti18, with its lowest 48 atoms held, in a cell of 1.40 nm² by 27.5 Å, with a dipole correction. Its k-mesh is 2×2 shifted for structures and 3×3 shifted for energies, which are extrapolated from a Gaussian smearing of 0.2 eV. Each energy had a search for lower electronic states. rev-vdW-DF2's also tested for a magnet, and the other methods have spin only where it found one. In a bond or a structure the slab's atoms are marked (s) and the layer's (l), and z is from the slab's highest atom under the layer alone. Atoms count as bonded within 1.22 times the sum of their covalent radii plus 0.1 Å, and hollows of different stacking aren't told apart. Wavenumbers are with the slab held still, so by the reduced mass the stretch of a bond to one of its atoms is too low, by up to about half where that atom is much the lighter. The layer is held still too, so the stretch of a heavy atom's bond to one of its light atoms can be several times too low. The layer's copies are spectators, and whatever the equation names is added to them. Every structure has that same count, which stay whole on the slab but are arranged anew, and its energy is taken against the layer alone, as its own search arranged it, which needn't be the lowest way. What is added can squeeze the spectators into the rest of a small cell, which can cost more than on a wide face at this coverage. Only a metal atom that is added, bare or in a complex, may bond to spectators, and not if one of its ligands is their like. Any other bond to one counts as another species, and so as another step. Whether such a layer would form, or last at a process's temperature, isn't tested here.", "the_layer_alone_in_rev-vdW-DF2": {"copies_by_their_bonds": {"C to 1 Al": 8}}, "known_errors": ["Against 9 binding energies of H, O and small molecules on Ru, Rh and Ir, derived from measurements, the mean absolute error was 0.33 eV (29% of the mean size) in rev-vdW-DF2, 0.49 (43%) in r²SCAN+rVV10, 0.33 (29%) in optB88-vdW and 0.29 (25%) in RPBE. In rev-vdW-DF2, all of them were too strong. RPBE's error is mostly that of NH₃ and two alkanes, which it binds too weakly or not at all. In rev-vdW-DF2, 7 differences between them of over 0.2 eV (0.61 on average) were 25% off, and 100% had the right sign. So rev-vdW-DF2 missed our pass mark (0.2 eV and 25%, with differences under 50% off and 85% right in sign). Trends between faces are barely tested. No measured case had a halogen, a precursor or a large ligand, or was on Mo or a compound.", "In all 26 whole reactions that were checked against tabulated enthalpies (of metal halides, carbonyls and RuO₄), all four methods put the way from the gaseous precursor to the film too far uphill, by a mean 1.6 to 1.9 eV a molecule (47% to 57% of the mean size). Their spread doesn't show this error, and how it's shared among the steps is unknown.", "That check is of clean faces. Among spectators only two values were checked, water's binding among O on Ru and CO's barrier to burning among O on Rh (with 0.44 of a layer, against the measured 0.5), and the mean absolute error was 0.18 eV (20% of the mean size) in rev-vdW-DF2, 0.33 (37%) in r²SCAN+rVV10, 0.18 (21%) in optB88-vdW and 0.27 (30%) in RPBE. These are too few for a pass.", "A lower arrangement may exist. A fragment that is no step's reactant has seldom had such a start.", "Of 161 random states and tops on covered faces, a search twice as long from another seed found one lower by over 0.1 eV for 29 (18%), by 1.12 eV at most, and only a higher one for 25. It found one for 1 of the 2 that had none.", "In 14 random cases with no spin in the narrower cells, VASP's r²SCAN+rVV10 gave the saddles' heights over their two ends within 0.008 eV of this program's on average (1.0% of their mean size), and 0.04 eV at worst."], "search": "The learned potential PET-MAD relaxed 56 starts, and then 64 changes to the lowest. The starts brought the free molecule down onto the layer or into a hole in it, or took its poses from the clean face, so a lower form may lie behind a barrier. Some were set aside, as one of the slab's atoms left its site (14 starts). Another learned potential relaxed the lowest again. DFT relaxed 6 of the proposed structures.", "reaction": "TiF4(g) → TiF4*", "its_energy_eV": {"covered": {"rev-vdW-DF2": -0.63, "r²SCAN+rVV10": -1.13, "optB88-vdW": -0.84, "RPBE": 1.35, "range": "2.48 eV, 251% of their mean size (0.50 eV without RPBE)", "signs": "differ, but only by RPBE's"}, "clean": {"rev-vdW-DF2": -2.34, "r²SCAN+rVV10": -2.68, "optB88-vdW": -2.48, "RPBE": -1.24}}, "rise_from_the_clean_face_eV": {"rev-vdW-DF2": 1.7, "r²SCAN+rVV10": 1.56, "optB88-vdW": 1.63, "RPBE": 2.59, "range": "1.03 eV, 55% of their mean size (0.14 eV without RPBE)", "signs": "agree"}, "in_rev-vdW-DF2": {"bonded": "Ti to 3 Al and 1 Ti; F to 1 Al (×4)", "bonded_on_the_clean_face": "Ti to 4 Al and 1 Ti; F to 1 Al (×4)", "bonds_to_the_slab_Å": {"Ti1–Ti(s)": [2.58], "Ti1–Al(s)": [2.78, 2.79, 2.84], "F2–Al(s)": [1.88], "F3–Al(s)": [1.85], "F4–Al(s)": [1.86], "F5–Al(s)": [1.86]}, "own_bonds_Å": {"Ti1–F2": 1.95, "Ti1–F3": 1.98, "Ti1–F4": 1.99, "Ti1–F5": 1.99}, "bader_charge_e": "not given, as its basins were doubtful", "work_function_eV": {"the_layer_alone": 4.45, "with_it": 4.36}, "to_the_nearest_spectators_Å": ["F5–H(l) 2.25", "F4–H(l) 2.27", "F2–C(l) 2.75"], "structure_Å": "Ti1 0.00 0.00 0.88; F2 -1.38 -1.34 1.18; F3 -1.24 1.47 1.35; F4 1.27 1.43 1.43; F5 1.22 -1.50 1.33; Ti(s) 0.15 0.06 -1.70; Al(s) 1.48 2.13 -0.29; Al(s) 1.33 -2.07 -0.43; Al(s) -1.29 2.11 -0.39; Al(s) -1.71 -3.14 0.79; H(l) 2.57 -2.33 2.93; H(l) 3.07 2.51 2.30; C(l) -3.75 -2.54 1.92"}, "doubts": ["Some of these results are doubtful; see the notes after them."], "notes_on_the_results": {"doubts": ["TiF4*, with the layer, moves an atom of the slab by about 1.51 Å, so it doesn't simply lie on the face as that was cut.", "In rev-vdW-DF2 1 of 6 starts of TiF4* didn't stay as they were. The lowest of those moved an atom of the surface by 1.9 Å, 0.27 eV below the given state, which may be short-lived."]}, "run_times": ["a search for a fragment's layers with the learned potential PET-MAD (182 atoms): 11,547 s on 16 vCPUs (AMD EPYC).", "anneals by molecular dynamics, and relaxations with a learned potential, and not DFT (140 atoms): 46 s on one shared H100.", "relaxations with a learned potential, and not DFT, 2 runs (140 to 145 atoms): 2 s each on one shared H100.", "rev-vdW-DF2 relaxation of a slab in our DFT code, 11 runs (140 to 145 atoms): 199 to 417 s each on 16 vCPUs (AMD EPYC, Intel Xeon).", "rev-vdW-DF2 single point on a slab in our DFT code, with a search for lower electronic states, 6 runs (140 to 145 atoms): 42 to 682 s each on 16 vCPUs (AMD EPYC, Intel Xeon).", "a search for a fragment's poses with the learned potential PET-MAD (89 atoms): 712 s on 16 vCPUs (Intel Xeon).", "a search for a fragment's poses among spectators with the learned potential PET-MAD (145 atoms): 2,278 s on 16 vCPUs (Intel Xeon).", "r²SCAN+rVV10 single point on a slab in our DFT code, with a search for lower electronic states, 4 runs (140 to 145 atoms): 200 to 502 s each on 16 vCPUs (Intel Xeon).", "optB88-vdW single point on a slab in our DFT code, with a search for lower electronic states, 4 runs (140 to 145 atoms): 65 to 169 s each on 16 vCPUs (AMD EPYC, Intel Xeon).", "RPBE single point on a slab in our DFT code, with a search for lower electronic states, 4 runs (140 to 145 atoms): 52 to 79 s each on 16 vCPUs (AMD EPYC, Intel Xeon).", "rev-vdW-DF2 force constants of an adsorbate by finite differences in our DFT code (145 atoms): 343 s on 16 vCPUs (AMD EPYC).", "rev-vdW-DF2 relaxation with a molecule's height held in our DFT code, with the learned potential PET-MAD choosing the steps (145 atoms): 685 s on 16 vCPUs (AMD EPYC)."]}